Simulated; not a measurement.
{"property": "migration barrier of a dopant or an impurity", "host": "LiTaO3", "host_structure": "rhombohedral", "guest": "Ni", "defect": "interstitial Ni", "charge": 0, "unpaired_electrons": 0, "choice_of_charge": "A rough first look in r²SCAN tried the charges +2, +1 and 0. This one was taken as the lowest of those over part of the gap. It needn't be the stable one at a given Fermi level.", "definition": "The highest point of the lowest path that was found on which the guest can travel without end in at least one direction, counted from the defect's lowest form (a form is a relaxed local minimum), at a fixed charge and spin. As for diffusion in equilibrium, the path needn't pass through that form, though a guest that starts there has to get out of it first. The guest may take a host atom's site while that atom stays beside it (within 3.3 Å for the lowest form, unless the path has a lower one, and about 4.7 Å on the way, or 0.3 Å more in the larger cell). It leaves out the energy to form the defect, and any trapping at others.", "method": "Plane-wave PAW DFT in our DFT code, on the host's r²SCAN lattice, with the supercell fixed and all atoms free. Forms were relaxed from many starts and joined by climbing-image elastic bands, in r²SCAN at 420 eV, in 80 sites with one mean-value k-point. The search then went on from its low forms and hops in 250 sites with the Γ point. In all it took 130 relaxations and 106 bands in r²SCAN. r²SCAN's barrier is from single points on the deciding structures, at 520 eV with one mean-value k-point. HSE06's adds to each of those the change from r²SCAN to HSE06 in the 80-site cell, where both relaxed the forms and the bands. HSE06 had no search of its own. The barrier has no spin polarisation. Single points at 420 eV, with the searches' k-points, then tested the lowest form and the highest saddle against r²SCAN's triplet and, if that lay under 2.5 eV above, against a start with opposite spins. Warnings about magnetism can come from those. There is no zero-point, thermal, spin–orbit or added dispersion term.", "known_errors": "Against measured barriers of interstitials, r²SCAN missed 13 in covalent semiconductors, mostly silicon, by 0.11 eV on average (at worst 0.75 too low); 5 of H, Li and He in TiO₂, SnO₂ and In₂O₃ by 0.42 eV on average (at worst 1.15 too low); and 10 loosely measured ones, most in nitrides, by 0.43 eV on average (at worst 1.15 too low). HSE06 did about as well. None was of a halogen or in HfO₂, ZrO₂ or Al₂O₃, and a measured barrier can include trapping or be along a harder direction. The search can miss a lower form or path. A second one, with other random starts and twice the effort, moved 3 of 97 barriers by over 0.1 eV. VASP, on the same structures, came within 0.02 eV of 18 r²SCAN barriers of closed-shell defects in hosts with a gap, on average, and 0.11 at worst.", "migration_barrier_eV": {"r2SCAN": 0.69, "HSE06": 0.74}, "r2SCAN_barrier_is_for_travel": "within the (0 0 1) plane", "directions": {"about": "These are r²SCAN's as relaxed, and those by extent count from form A. Directions and planes are in the conventional cell, and stand for their equivalents, which together may span more dimensions than one path does. All but the lowest had a lighter search, and so are upper bounds.", "r2SCAN_barriers_by_extent_of_travel_eV": {"within the (0 0 1) plane": 0.69, "in all three dimensions": 0.99}}, "path": {"about": "Structures and energies here are r²SCAN's as relaxed, before the final single points, and energies count from form A. A letter stands for all of a form's copies by symmetry, and a hop may be taken either way. Up to five of the lowest forms are listed, with those on the path. Other atoms than those named may lie well off their sites.", "forms": {"A": {"r2SCAN_energy_eV": 0.0, "is": "Ni between the sites. Nearest to the guest are 2 O at 1.81 to 1.82 Å and 1 O at 2.11 Å."}, "B": {"r2SCAN_energy_eV": 0.15, "is": "Ni between the sites. Nearest to the guest are 3 O at 1.86 to 1.92 Å."}, "C": {"r2SCAN_energy_eV": 0.16, "is": "Ni between the sites. Nearest to the guest are 3 O at 1.82 to 2.05 Å."}, "D": {"r2SCAN_energy_eV": 0.7, "is": "Ni between the sites. Nearest to the guest are 2 O at 1.81 to 1.86 Å, 1 Li at 2.13 Å and 1 O at 2.25 Å."}}, "hops": [{"hop": 1, "between": ["A", "A"], "largest_moves": "Ni by 2.3 Å", "r2SCAN_energies_along_it_eV": [0.0, 0.14, 0.24, 0.43, 0.64, 0.23, 0.0]}, {"hop": 2, "between": ["A", "B"], "largest_moves": "Li by 1.3 Å and Ni by 1.0 Å", "r2SCAN_energies_along_it_eV": [0.0, 0.09, 0.21, 0.15, 0.18, 0.15]}, {"hop": 3, "between": ["C", "B"], "largest_moves": "Li by 1.2 Å and Ni by 0.4 Å", "r2SCAN_energies_along_it_eV": [0.16, 0.15, 0.18, 0.16, 0.15]}, {"hop": 4, "between": ["C", "B"], "largest_moves": "Ni by 1.6 Å and Li by 1.1 Å", "r2SCAN_energies_along_it_eV": [0.16, 0.17, 0.19, 0.69, 0.42, 0.15], "is_the_highest": true}], "a_sequence_of_hops_that_repeats": [1, 2, 3, 4, 2], "at_the_highest_saddle": "Nearest to the guest are 4 O at 1.92 to 2.28 Å, 1 Li at 2.28 Å and 1 Ta at 2.36 Å."}, "r2SCAN_as_relaxed_by_sites_in_the_supercell_eV": {"80": 0.67, "250": 0.69, "80, for the larger cell's form and saddle": 0.69}, "structures": {"about": "The cells are the host's r²SCAN ones. The atoms are those within 4.5 Å of the guest, in Å from it, as r²SCAN relaxed them. The saddle needn't lie beside the lowest form.", "space_group": "R3c (161)", "conventional_cell_ang": [[5.137, 0.0, 0.0], [-2.568, 4.449, 0.0], [0.0, 0.0, 13.802]], "supercell_ang": [[0.0, 0.0, -13.802], [0.0, 14.829, 4.601], [12.842, 7.414, -4.601]], "lowest_form": ["Ni 0.00 0.00 0.00", "O -0.60 -1.09 -1.31", "O 0.27 1.05 1.46", "O 1.66 0.74 -1.07", "Li 1.18 -0.89 1.90", "Li -1.58 0.83 -1.82", "Ta 1.12 2.33 -0.03", "Ta -1.52 -2.17 0.02", "Ta -1.52 0.65 2.17", "Ta 1.11 -0.73 -2.41", "O -0.55 2.50 -1.00", "O 0.03 -2.45 1.36", "O -2.36 -0.95 1.45", "O 2.01 -2.03 -1.09", "O 3.02 -0.79 1.31", "O 0.09 0.59 -3.36", "O -2.48 2.01 1.26", "O -0.50 -0.56 3.51", "O 2.70 2.08 1.24", "O -3.42 0.71 -1.04", "O -3.17 -1.99 -0.98", "Li 1.03 2.20 3.01", "O 0.44 3.71 1.27", "O -0.89 -3.77 -0.96", "Li -1.49 3.71 0.62", "Li -1.50 -2.27 2.99", "Li 3.67 0.76 -1.68", "O 0.48 -2.26 -3.40", "O 2.07 0.53 3.55", "O -2.43 -0.51 -3.34", "Li 1.04 -3.70 -1.65", "Ta 3.60 -2.21 -0.08", "Li -4.13 -0.77 0.64", "O -0.90 2.15 3.58", "O 2.10 3.60 -1.03", "Ta 3.68 0.76 2.24", "O 2.75 -0.55 -3.36", "O -2.11 2.18 -3.31"], "highest_saddle": ["Ni 0.00 0.00 0.00", "O -1.25 0.26 1.43", "O -0.35 -1.57 -1.18", "O -0.28 1.79 -1.10", "O 1.30 -1.40 1.23", "Li 0.79 0.16 -2.13", "Ta 0.61 0.16 2.27", "Ta -1.96 1.54 -0.06", "O 1.70 1.50 1.31", "Li -2.07 -1.44 0.70", "O 2.54 0.08 -1.08", "O -2.64 0.06 -1.09", "Ta 0.65 -2.85 -0.10", "Li 0.64 3.10 0.57", "O -0.94 -3.01 1.22", "Ta -1.97 -1.35 -2.44", "O -1.30 3.01 1.22", "Li 3.21 -1.36 0.58", "O -0.94 -0.05 -3.41", "Ta 3.18 1.61 -0.10", "O 2.27 -2.64 -1.08", "O -0.29 -1.16 3.55", "O 2.18 2.92 -1.08", "Li -1.97 1.59 2.93", "O -0.03 1.58 3.54", "O 1.57 -1.13 -3.40", "O 1.26 1.56 -3.42", "Ta 0.62 3.08 -2.43", "O -2.88 -2.63 -1.07", "O -3.58 1.46 1.21", "Li 0.62 -2.84 2.89", "O 2.20 -0.05 3.53", "Ta 3.21 -1.37 -2.42", "O -2.94 2.88 -1.10", "O 4.13 0.32 1.21", "O -3.92 -1.42 1.24"]}, "warnings_in_any_run_including_those_set_aside": {"cutoff_below_recommended": "The cutoff of 420 eV is below the recommended 500 eV.", "changed_orbitals": "An atom's p, d or f electrons moved to other orbitals or atoms between two SCF runs.", "neb_end_point": "The first end point is at least 0.012 eV higher than another geometry on the same side of the energy maximum, so the barrier from this end point is underestimated.", "neb_electronic_states": "The barrier may be based on energies from two different electronic states.", "barrier_in_doubt": "The path is highest at an end point, so it has no barrier, to the accuracy of force_tolerance.", "lost_moment": "An atom or the cell lost its initial magnetic moment."}, "run_times": ["a first look at one charge, with several r²SCAN relaxations side by side, in our DFT code (81 atoms): 262 s on 16 vCPUs (AMD EPYC).", "a stretch of the search, which is many r²SCAN relaxations and elastic bands, in our DFT code, 3 runs (81 to 251 atoms): 2,531 to 6,286 s each on 16 vCPUs (AMD EPYC).", "r²SCAN single point, in our DFT code, 2 runs (81 atoms): 16 to 19 s each on 16 vCPUs (AMD EPYC).", "r²SCAN single point, at the higher cutoff and on the finer mesh, in our DFT code, 4 runs (251 atoms): 53 to 78 s each on 16 vCPUs (AMD EPYC).", "relaxations in r²SCAN and then in HSE06, in our DFT code, 2 runs (81 atoms): 67 to 83 s each on 16 vCPUs (AMD EPYC).", "elastic bands in r²SCAN and then in HSE06, with their ends' relaxations, in our DFT code, 2 runs (81 atoms): 412 to 468 s each on 16 vCPUs (AMD EPYC).", "HSE06 single point, in our DFT code (81 atoms): 47 s on 16 vCPUs (AMD EPYC).", "r²SCAN single points that test a closed shell against spin-polarised states, in our DFT code (251 atoms): 269 s on 16 vCPUs (AMD EPYC).", "r²SCAN and HSE06 single points that test a closed shell against spin-polarised states, in our DFT code, 2 runs (81 atoms): 239 to 278 s each on 16 vCPUs (AMD EPYC)."]}